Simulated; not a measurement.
{"material": "amorphous Si₂₇Al₂₁Te₅₂ oxide", "nominal_atomic_percent": {"Al": 7.25, "O": 65.46, "Si": 9.33, "Te": 17.96}, "how_its_cells_were_made": "The learned potential PET-MAD-S 1.6 cooled 6 melts of about 100 atoms (starting temperature 3400 to 4300 K) at 74 to 94 K/ps, with its pressure corrected to DFT's, to 45% of their starting temperature, and then to 300 K in a few ps. VASP, in r²SCAN+rVV10 without spin, then relaxed each glass's atoms and volume at 0 K. Springs kept the hot anions from pairing. So fast a quench leaves more disorder than a real glass has, and the composition may really crystallise or unmix.", "cell": "Number 4 of 6. One cell's values scatter about the glass's.", "atoms_in_the_cell": {"Al": 8, "O": 66, "Si": 9, "Te": 18}, "structure": {"method": "A learned potential's quench, last relaxed in r²SCAN+rVV10 by our DFT code.", "cubic_cell_side_angstrom": 11.353, "positions_angstrom": {"Al": [[8.64, 4.63, 9.72], [3.81, 10.71, 5.35], [10.84, 7.98, 10.52], [6.48, 8.09, 2.5], [9.27, 6.68, 0.85], [5.93, 11.28, 2.31], [6.71, 6.02, 0.32], [9.69, 2.23, 8.19]], "O": [[6.97, 4.25, 9.3], [2.3, 11.15, 9.33], [10.06, 5.47, 4.91], [7.26, 8.46, 4.06], [9.26, 2.95, 9.72], [5.08, 7.0, 2.86], [6.79, 9.68, 10.13], [10.32, 0.79, 3.74], [5.53, 1.72, 2.88], [7.51, 7.24, 1.36], [0.73, 2.18, 5.06], [9.91, 3.42, 3.27], [10.65, 2.01, 1.05], [0.95, 5.07, 9.22], [5.88, 6.89, 10.38], [3.97, 8.76, 10.34], [6.57, 5.94, 7.14], [1.39, 9.72, 1.5], [2.8, 9.66, 3.98], [1.43, 0.9, 2.82], [5.9, 3.12, 7.12], [1.35, 7.7, 10.82], [1.86, 6.61, 7.14], [3.98, 11.33, 2.03], [5.63, 5.0, 1.22], [0.74, 10.91, 5.13], [4.14, 5.16, 6.58], [4.96, 4.24, 3.6], [8.86, 9.76, 8.32], [0.48, 10.02, 7.46], [10.75, 6.18, 11.05], [7.26, 5.17, 4.3], [11.21, 7.69, 8.7], [6.41, 0.47, 0.53], [8.24, 1.69, 7.3], [7.01, 2.32, 4.97], [8.3, 5.47, 11.21], [7.87, 2.77, 0.79], [8.92, 0.38, 10.91], [6.37, 8.99, 6.77], [8.99, 8.07, 10.41], [3.37, 0.97, 4.63], [3.12, 5.33, 2.22], [4.1, 0.24, 6.92], [0.08, 9.75, 10.16], [2.57, 5.96, 4.73], [1.76, 7.48, 2.76], [5.8, 9.54, 1.83], [0.66, 5.06, 3.13], [10.38, 0.64, 8.63], [10.11, 8.99, 5.89], [10.91, 3.05, 7.3], [9.47, 5.65, 8.56], [5.01, 0.21, 9.41], [8.39, 4.05, 6.49], [3.54, 9.22, 6.39], [9.65, 5.89, 2.33], [1.74, 1.57, 7.41], [10.44, 8.22, 1.0], [10.47, 10.79, 1.27], [3.34, 6.1, 10.27], [7.5, 11.15, 3.22], [4.54, 7.41, 8.23], [10.86, 9.22, 3.37], [5.39, 10.49, 4.52], [1.75, 4.09, 6.43]], "Si": [[11.16, 9.4, 1.79], [7.37, 2.77, 6.5], [2.6, 5.45, 6.28], [4.73, 5.47, 2.48], [0.96, 2.71, 6.58], [0.54, 0.87, 4.16], [2.0, 5.93, 3.24], [10.39, 5.0, 3.38], [4.38, 7.26, 9.86]], "Te": [[6.6, 3.3, 3.37], [10.04, 10.72, 7.21], [7.72, 8.39, 9.09], [9.35, 1.83, 2.45], [1.39, 5.82, 10.94], [3.32, 1.55, 2.89], [5.12, 10.38, 10.87], [1.53, 9.36, 8.95], [10.8, 0.53, 11.09], [2.98, 8.99, 2.28], [7.48, 1.71, 10.71], [11.27, 5.98, 7.84], [4.89, 7.89, 6.43], [3.41, 1.1, 8.36], [5.49, 4.72, 8.12], [8.25, 5.79, 5.74], [0.43, 9.02, 5.02], [7.22, 10.17, 4.84]]}}, "density": {"method": "The volume that VASP's r²SCAN+rVV10 gave after the learned potential's quench.", "known_error": "It was 4% from the measured density (root mean square) in 45 oxide glasses and dense films.", "g_per_cm3": 4.34}, "thermal_conductivity": {"method": "Calculated by the harmonic theory of Allen and Feldman, in r²SCAN+rVV10 without spin, by our plane-wave PAW DFT code. That relaxed the cell's atoms again at its volume, to 0.003 eV/Å, and found its force constants by perturbation theory, at 500 eV and Γ. They were interpolated to 4×4×4 wavevectors, with the long-ranged forces of the Born charges. A mode's diffusivity sums its couplings to the others by the heat flux, and we gave that sum's delta function a Gaussian's standard deviation of 1.2 meV, which is four spacings of the lower half of the modes. The modes have Bose–Einstein statistics, and the structure is frozen at every temperature. Anharmonicity, the long free paths of sound waves, any electrons' heat and a film's interfaces are left out.", "known_error": "It usually reads low, and it failed its check on films. For about 55 bulk oxide glasses at room temperature, it gave a median 0.8 of the measured value, and 0.65 to 1.1 for eight in ten. About a quarter of those were measured as diffusivities, which we multiplied by our own heat capacities. For 19 oxide and nitride films the median was 0.8 too, but that range was 0.5 to 1.6, and it predicted the changes between one laboratory's films no better than assuming none. In–Zn and In–Ga–Zn oxides read 0.45 to 0.75, and no oxide of Hf or Zr could be checked. Other temperatures are nearly unchecked, and the cold values can be much lower still, as Si₃N₄'s was at 100 K.", "cautions": ["Some of these results are doubtful; see the notes after them."], "at_300_k_w_per_m_k": 0.587, "along_x_y_and_z_at_300_k_w_per_m_k": [0.629, 0.549, 0.583], "by_temperature_w_per_m_k": {"100 K": 0.317, "150 K": 0.424, "200 K": 0.498, "250 K": 0.549, "300 K": 0.587, "400 K": 0.636, "500 K": 0.665, "600 K": 0.683}, "notes_on_the_results": {"cautions": ["In this cell, some interpolated modes away from Γ are imaginary, and are left out."]}}, "dielectric_response": {"method": "Perturbation theory in r²SCAN+rVV10 by our DFT code, on a shifted 2×2×2 mesh, with the ions' part from the harmonic modes at Γ. One soft mode can dominate that part in a cell.", "known_error": "These weren't themselves checked against measurements. In 356 oxide cells both constants were a median 2% above those of a method in VASP, whose static constant erred by about 25% against measured oxides. That one was 1.6 to 1.8 times too high for five of nine films with much La or Zr, and only 0.4 to 0.6 of the four highest measured constants, those of Nb₂O₅, SrTa₂O₆, LaLuO₃ and a bismuth borate.", "electronic_dielectric_constant": 3.52, "static_dielectric_constant": 19.4, "mean_born_charges_e": {"Al": 2.95, "O": -1.97, "Si": 3.63, "Te": 4.11}}, "run_times": ["r²SCAN+rVV10 relaxation, perturbation theory with a field and Allen–Feldman sums in our DFT code (101 atoms): 552 s on 16 vCPUs (AMD EPYC)."]}